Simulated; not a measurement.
{"formula": "Y2Rh2Sn", "space_group": "C2/c", "property": "Mössbauer parameters", "of": {"nucleus": "119Sn"}, "method": {"name": "r²SCAN", "program": "dft", "known_error": "In our tests its isomer shifts missed 27 measured ones by 0.12 mm/s on average, and its splittings were typically a quarter off, and too large for tin(II)."}, "notes": ["The parameters are for atoms at rest. Velocities are for the γ ray of 23.87 keV. The splitting has the sign of eQVzz, for the excited level's tabulated quadrupole moment Q of −132 mb (Stone, IAEA, INDC(NDS)-0833, 2021).", "The isomer shift is against CaSnO₃ or SnO₂, from the density at the nucleus by a straight line that is fitted to the measured shifts of 27 sites. How well it ranks similar crystals hasn't been tested.", "Spin–orbit coupling is left out, which can move the gradients at and beside Sn. In our tests it moved some heavy elements' by next to nothing, and Bi's in Bi₂Se₃ by over half."], "structure": {"cell": {"a": 10.088, "b": 5.47, "c": 7.995, "beta": 105.08}, "sites": [["Y", "8f", 0.1479, 0.1592, 0.1489], ["Rh", "8f", 0.1366, 0.3598, 0.502], ["Sn", "4e", 0, 0.6628, 0.25]], "relaxed_in": "r²SCAN", "starting_structure": "a calculated one from the Alexandria database"}, "values": {"sites": {"Sn": {"isomer_shift_mm_per_s": 1.62, "quadrupole_splitting_mm_per_s": 0.64, "Vzz_1e21_V_per_m2": -7.51, "asymmetry": 0.38, "Vzz_axis": "at 23° to its shortest bond (to Rh)"}}}, "ground_state": {"method": "r²SCAN", "program": "dft", "energy_above_hull_meV_per_atom": 11, "magnetic_order": "none"}, "notes_on_the_results": {"notes": ["By Löwdin's projections, Sn's valence shell holds 1.32 s and 3.01 p electrons, of which the p orbital along the axis of Vzz holds 1.00 electrons, and the two across it 1.01 each on average. These counts move charge from anions to cations, so they compare only between sites with like neighbours, and to about 0.03 electron. In our tests an imbalance of under 0.2 electron followed the gradient poorly. In a few test crystals an s electron was worth about +3.6 mm/s of shift, and a p electron −0.4."]}, "run_times": {"this_property": ["r²SCAN single point with electric field gradients, 2 runs (10 atoms): 21 s (1,008 k-points) and 37 s (1,920 k-points) on 16 vCPUs (AMD EPYC).", "r²SCAN single point (10 atoms, 405 k-points): 13 s on 16 vCPUs (AMD EPYC).", "Together these used 19 vCPU-minutes."]}}